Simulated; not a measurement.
{"formula": "ScHf2As3", "space_group": "C2/m", "property": "plasma frequency and Fermi velocity", "method": {"name": "r²SCAN", "program": "The DFT code and BoltzTraP2 26.3.1", "known_error": "In our tests on 28 metals, its plasma frequencies missed the measured ones by 13% in the median and were mostly too high, most of all in the magnets Fe and FeSn, at 1.7 and 2.6 times the measured."}, "notes": ["BoltzTraP2 interpolated the bands from 6238 irreducible k-points. The sums over the Fermi surface are at 300 K, without spin–orbit coupling. The plasma frequency is Drude's, unscreened. All electrons are taken to have one mean free path λ, which isn't calculated. Correlations that make electrons heavier are left out."], "values": {"plasma_frequency_eV": 2.99, "rms_fermi_velocity_1e5_m_per_s": 4.58, "resistivity_times_mean_free_path_1e-16_ohm_m2": 26.6, "lowest_plasma_frequency_eV": 2.51, "highest_plasma_frequency_eV": 3.44, "resistivity_times_mean_free_path_along_best_axis_1e-16_ohm_m2": 20.7, "resistivity_times_mean_free_path_along_worst_axis_1e-16_ohm_m2": 35.9}, "structure": {"cell": {"a": 14.484, "b": 3.834, "c": 9.246, "beta": 106.72}, "sites": [["Sc", "2a", 0, 0, 0], ["Sc", "2d", 0, 0.5, 0.5], ["Hf", "4i", 0.1676, 0, 0.8332], ["Hf", "4i", 0.3313, 0, 0.6651], ["As", "4i", 0.1397, 0, 0.5263], ["As", "4i", 0.1947, 0, 0.1383], ["As", "4i", 0.4718, 0, 0.1958]], "relaxed_in": "r²SCAN", "starting_structure": "a calculated one from the Alexandria database"}, "ground_state": {"method": "r²SCAN", "program": "dft", "energy_above_hull_meV_per_atom": 39, "magnetic_order": "none"}, "notes_on_the_results": {"notes": ["The plasma frequency is 3.44 eV at 6° from [10−1], 2.93 along b and 2.51 at 20° from [101], with a root mean square of 2.99. On their own k-mesh, these sums have 0.33 states per eV and atom at the Fermi level.", "The resistivity times λ is 20.7 × 10⁻¹⁶ Ω m² at 5° from [10−1], 27.2 along b and 35.9 at 21° from [101], with a harmonic mean of 26.6."]}, "run_times": {"this_property": ["r²SCAN single point with band energies, 14 runs (12 atoms, 200 k-points): from 11 s (bands at 104 k-points) to 2.1 min (bands at 963 k-points) on 16 vCPUs, summing to 15 min.", "BoltzTraP2, band interpolation and Boltzmann transport, 4 runs (12 atoms, 8 bands): from 4 s (104 irreducible k-points) to 20 s (1,926 irreducible k-points) on 4 vCPUs (Intel Xeon), summing to 35 s.", "BoltzTraP2, band interpolation and Boltzmann transport (12 atoms, 8 bands, 6,238 irreducible k-points): 2.1 min on 32 vCPUs (AMD EPYC).", "Together these used 5.2 vCPU-hours."]}}